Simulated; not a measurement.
{"formula": "Sr2ZnIn2", "space_group": "Amm2", "property": "electric field gradients and quadrupole couplings", "method": {"name": "r²SCAN", "program": "dft", "known_error": "In our tests on 74 crystals, 83 quadrupole couplings of various elements lay typically 10% from the measured ones, and within 25% four times in five, though small ones can be far off."}, "notes": ["The gradients are for atoms at rest. Vzz is the tensor's principal value of largest size. A coupling is the size of eQVzz/h, for the isotope's tabulated quadrupole moment Q (Stone, IAEA, INDC(NDS)-0833, 2021). A site's number counts its element's sites in the structure's order.", "Spin–orbit coupling is left out, which can move the gradients at and beside In. In our tests it moved some heavy elements' by next to nothing, and Bi's in Bi₂Se₃ by over half."], "caution": "Some of these results are doubtful; see the notes after them.", "values": {"sites": {"Sr1": {"Vzz_1e21_V_per_m2": 2.3, "asymmetry": 0.37, "isotope": "87Sr", "quadrupole_coupling_size_MHz": 17.0, "highest_NQR_line_MHz": 2.79}, "Sr2": {"Vzz_1e21_V_per_m2": 3.09, "asymmetry": 0.37, "isotope": "87Sr", "quadrupole_coupling_size_MHz": 22.8, "highest_NQR_line_MHz": 3.76}, "Zn": {"Vzz_1e21_V_per_m2": 6.16, "asymmetry": 0.74, "isotope": "67Zn", "quadrupole_coupling_size_MHz": 18.2, "highest_NQR_line_MHz": 5.02}, "In1": {"Vzz_1e21_V_per_m2": 5.58, "asymmetry": 0.07, "Vzz_axis": "along a", "isotope": "115In", "quadrupole_coupling_size_MHz": 104, "highest_NQR_line_MHz": 17.4}, "In2": {"Vzz_1e21_V_per_m2": -10.5, "asymmetry": 0.53, "Vzz_axis": "along b", "isotope": "115In", "quadrupole_coupling_size_MHz": 196, "highest_NQR_line_MHz": 31.9}}}, "structure": {"cell": {"a": 4.21, "b": 4.748, "c": 14.981}, "sites": [["Sr", "2a", 0, 0, 0], ["Sr", "2a", 0, 0, 0.242], ["Zn", "2b", 0.5, 0, 0.4199], ["In", "2b", 0.5, 0, 0.6155], ["In", "2b", 0.5, 0, 0.8245]], "relaxed_in": "r²SCAN", "starting_structure": "a calculated one from the Alexandria database"}, "ground_state": {"method": "r²SCAN", "program": "dft", "energy_above_hull_meV_per_atom": 78, "magnetic_order": "none"}, "notes_on_the_results": {"notes": ["By Löwdin's projections, In1's p orbital along the axis of Vzz holds 0.73 electrons, and the two across it 0.81 each on average; In2's p orbital along the axis of Vzz holds 0.98 electrons, and the two across it 0.78 each on average. These counts move charge from anions to cations, so they compare only between sites with like neighbours, and to about 0.03 electron. In our tests such counts followed large changes of a gradient, but not always those of about 10%.", "At Sr1, Sr2 and Zn, a coarser mesh of k-points may change the gradient by up to a quarter, or by 0.04 × 10²¹ V/m² where it is small.", "The remaining notes are on the crystal's structure and ground state.", "Another structure of this formula, one from Alexandria in space group C2/m, lies 51 meV per atom below the crystal."]}, "run_times": {"this_property": ["r²SCAN single point with electric field gradients (5 atoms, 2,688 k-points): 29 s on 16 vCPUs (Intel Xeon).", "r²SCAN single point with electric field gradients (5 atoms, 1,188 k-points): 55 s on 4 vCPUs (Intel Xeon).", "r²SCAN single point (5 atoms, 576 k-points): 47 s on 4 vCPUs (Intel Xeon).", "Together these used 15 vCPU-minutes."]}}